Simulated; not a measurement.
{"formula": "Ba2SrTi3O9", "space_group": "Cmm2", "property": "surface energy and band edges", "of": {"face": "(0 1 0)", "termination": "half a plane of O, with BaTiO at 1.43 Å, 2 O at 2.82 Å and SrTiO at 4.19 Å beneath it as cut"}, "method": {"name": "r²SCAN on a slab, with HSE06 for the band edges that are marked so", "program": "dft", "known_error": "In our tests on ten faces, ionisation energies were on average 0.4 eV off in HSE06 and 0.8 in r²SCAN, and up to 1.1 and 1.7 too low (MgO), and seven faces' affinities 0.3 and 0.4 eV off on average, and up to 0.9 and 1.2; the surface energy is untested."}, "notes": ["The cut leaves half of one plane on each side, and a face that ends in a whole plane can have very different values.", "The cut breaks 26.6 Ba–O (2.78 to 2.87 Å) and 8.9 Ti–O (2.00 Å) bonds per nm², for the two new faces together.", "The slab is bare and stoichiometric. A learned potential (PET-OMat) chose its cut and starting positions, from which r²SCAN relaxed it, with its middle held. A reconstruction may have been missed.", "The remaining notes are on the crystal's structure and ground state.", "The gap in r²SCAN is typically 20 to 30% too narrow, by our tests."], "values": {"surface_energy_J_per_m2": 1.13, "ionisation_energy_eV": 5.91, "electron_affinity_eV": 3.66, "ionisation_energy_hse06_eV": 6.62, "electron_affinity_hse06_eV": 3.3, "gap_at_face_eV": 2.24, "tensile_surface_stress_averaged_over_directions_N_per_m": -0.4, "outer_atoms_move_out_from_slab_middle_A": {"O": -0.28}}, "structure": {"cell": {"a": 5.593, "b": 16.755, "c": 4.038}, "sites": [["Ba", "4e", 0, 0.333, 0], ["Sr", "2a", 0, 0, 0.0118], ["Ti", "2b", 0, 0.5, 0.5161], ["Ti", "4e", 0, 0.1647, 0.5159], ["O", "2b", 0, 0.5, 0.971], ["O", "4c", 0.25, 0.25, 0.4844], ["O", "4e", 0, 0.1629, 0.9717], ["O", "8f", 0.2469, 0.0817, 0.4788]], "relaxed_in": "r²SCAN", "starting_structure": "a calculated one from the Materials Project", "slab": {"atoms": 90, "thickness_A": 25.1, "surface_cell": {"a": 5.59, "b": 8.08, "gamma": 90.0}}}, "ground_state": {"method": "r²SCAN", "program": "dft", "energy_above_hull_meV_per_atom": 6, "magnetic_order": "none"}, "run_times": {"this_property": ["The learned potential PET-OMat, first guess at the structure, which DFT may not use (15 atoms): 12 s on 4 vCPUs (Intel Xeon).", "The learned potential PET-OMat, screening and relaxations of candidate slabs, 4 runs (at most 128 atoms): from 81 s (1 face) to 10 min (13 faces) on 16 vCPUs (AMD EPYC), summing to 18 min.", "r²SCAN relaxation in a fixed cell, 6 runs (cell with vacuum): from 39 s (60 atoms, 4 k-points, 8 steps) to 2.3 min (150 atoms, 4 k-points, 9 steps) on 16 vCPUs (AMD EPYC), summing to 6.5 min.", "r²SCAN single point, 8 runs (cell with vacuum): from 18 s (60 atoms, 4 k-points) to 85 s (150 atoms, 6 k-points) on 16 vCPUs (AMD EPYC), summing to 5.6 min.", "r²SCAN single point, 4 runs: from 23 s (30 atoms, 36 k-points) to 54 s (60 atoms, 6 k-points, cell with vacuum) on 4 vCPUs (AMD EPYC), summing to 2.2 min.", "r²SCAN single point with band energies, 3 runs (cell with vacuum): from 84 s (90 atoms, 9 k-points, bands at 16 k-points) to 3.4 min (150 atoms, 6 k-points, bands at 17 k-points) on 16 vCPUs (AMD EPYC), summing to 6.6 min.", "r²SCAN single point with band energies, 2 runs (15 atoms, bands at 1 k-point): 10 s (40 k-points) and 13 s (48 k-points) on 4 vCPUs (AMD EPYC).", "HSE06 single point with band energies (15 atoms, 48 k-points, bands at 9 k-points): 30 s on 16 vCPUs (AMD EPYC).", "HSE06 single point, 2 runs (60 atoms, cell with vacuum): 65 s (6 k-points) and 89 s (4 k-points) on 16 vCPUs (AMD EPYC).", "Together these used 11 vCPU-hours.", "These runs were for 3 cuts of its faces together."]}}